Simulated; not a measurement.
{"material": "amorphous Ga₀.₉Nb₀.₁O₁.₆ on Si", "family": "amorphous insulators on silicon, germanium and other cubic channels", "design": {"channel": "Si", "host": "Ga", "guest": "Nb", "share": 0.1, "nitrogen": 0}, "what": "one periodic stack of amorphous Ga₀.₉Nb₀.₁O₁.₆ and Si(001), with two interfaces", "formula": "Ga45Nb5O96Si88", "method": "A stack is periodic, with two abrupt interfaces on Si(001), and has no native oxide, interlayer, hydrogen or fixed charge. The insulator has just enough extra anions to take the electrons of the faces' cut bonds. The insulator was melted and quenched between the faces by the learned potential PET-MAD, with every mass set to 25 u, under restraints that keep the channel whole, its back bonds free of anions, the anions apart and the film unpolarised. Then r²SCAN relaxed it for up to about eight steps at one k-point, with the channel's inner planes held, and lined up the two sides by the potentials at their atoms. The insulator's edges are medians over 6 cells of the glass alone, which PET-MAD quenched and r²SCAN relaxed. They are from PBE0 with 1/ε∞ of exact exchange, in one snapshot of PET-MAD's zero-point and 300 K vibrations. The channel's edges are HSE06's at r²SCAN's lattice, with the valence edge raised as spin–orbit coupling raises r²SCAN's. The code is our DFT code, but for the channel's lattice and spin–orbit shift and the glass's ε∞, which are VASP's.", "check_against_measurements": {"summary": "This method failed its check, against internal photoemission from one group on 12 channels and photoemission from seven groups on silicon. Between channels, a change in the insulator's conduction edge over the channel's valence edge was 0.68 eV off (root mean square), where 0.5 was allowed and predicting no change gives 0.70. A change of insulator was 0.69 eV off for electrons, against 0.64, and 0.87 for holes, against 0.92. Without silica, both were about twice as far off as predicting no change. Against internal photoemission, the conduction edges of insulators other than silica lay 0.5 eV too low on silicon, on average, and 0.5 eV too high on germanium. Barriers for holes were 0.7 eV too high on average, and Al₂O₃'s and HfO₂'s on silicon 0.9 to 2.3 eV too high. Nine of the alloy channels weren't compared, SiGe among them. The channel's gap, which the barrier for electrons subtracts, is unchecked, as are the density, the permittivity and the bonds.", "properties": {}}, "caveats": ["The potential feels no long-range field, and it sets where the ions near the interface end up, and so the interface's dipole. Melting eight pairs again in r²SCAN moved their mean barriers by up to 0.7 eV, and the standard errors leave that out.", "A stack has a gap if r²SCAN gives it over 0.3 eV at its one k-point. The others are averaged in, and the mean is unsound if they are the majority.", "By our own rule, a cell is partly crystallised if its cations' strongest Bragg peak is over half a perfect crystal's. Glassy ones have 0.15 to 0.4 of it, and some lie between.", "The hybrid's gaps of these glasses can miss those of real films by about 2 eV either way. Silica's is 9.9 eV against a measured 8.9 (Afanas'ev and Stesmans, 2000)."], "this_stack": {"electron_barrier_ev": null, "hole_barrier_ev": null, "r2scan_gap_at_one_k_point_ev": 0.013}, "mean_of_all_stacks": {"electron_barrier_ev": null, "hole_barrier_ev": null, "percent_with_a_gap": 10.0}, "partly_crystallised": false, "strongest_bragg_peak_of_the_cations": 0.212, "mean_atom_of_the_channel_faces": {"bonds_to_insulator_anions": 2.0, "bonds_to_insulator_cations": 0.062, "bonds_along_the_face": 0.0, "share_with_under_four_bonds": 0.0}, "largest_force_left_ev_angstrom": 0.16, "quench_ps": 13.8, "structure_from_learned_potential": {"lattice_angstrom": [[10.88, 0.0, 0.0], [0.0, 10.88, 0.0], [0.0, 0.0, 33.241]], "sites_fractional": [["Si", 0.9767, 0.9724, 0.4113], ["Si", 0.2642, 0.2709, 0.4096], ["Si", 0.9844, 0.4739, 0.4101], ["Si", 0.279, 0.77, 0.4145], ["Si", 0.4829, 0.9823, 0.414], ["Si", 0.7772, 0.2675, 0.4152], ["Si", 0.4834, 0.4708, 0.4101], ["Si", 0.7604, 0.7725, 0.4113], ["Si", 0.1221, 0.3718, 0.3668], ["Si", 0.3737, 0.1223, 0.3714], ["Si", 0.1282, 0.8697, 0.3721], ["Si", 0.3792, 0.6246, 0.3711], ["Si", 0.6301, 0.3671, 0.3708], ["Si", 0.8757, 0.123, 0.3709], ["Si", 0.6232, 0.8798, 0.3692], ["Si", 0.8712, 0.6222, 0.372], ["Si", 0.9983, 0.2453, 0.3274], ["Si", 0.2477, 0.9991, 0.3293], ["Si", 0.9998, 0.7467, 0.3298], ["Si", 0.2501, 0.5028, 0.3284], ["Si", 0.5004, 0.2461, 0.329], ["Si", 0.7492, 0.0029, 0.3282], ["Si", 0.501, 0.7496, 0.3285], ["Si", 0.7482, 0.4993, 0.329], ["Si", 0.125, 0.125, 0.2864], ["Si", 0.375, 0.375, 0.2864], ["Si", 0.125, 0.625, 0.2864], ["Si", 0.375, 0.875, 0.2864], ["Si", 0.625, 0.125, 0.2864], ["Si", 0.875, 0.375, 0.2864], ["Si", 0.625, 0.625, 0.2864], ["Si", 0.875, 0.875, 0.2864], ["Si", 0.0, 0.0, 0.2455], ["Si", 0.25, 0.25, 0.2455], ["Si", 0.0, 0.5, 0.2455], ["Si", 0.25, 0.75, 0.2455], ["Si", 0.5, 0.0, 0.2455], ["Si", 0.75, 0.25, 0.2455], ["Si", 0.5, 0.5, 0.2455], ["Si", 0.75, 0.75, 0.2455], ["Si", 0.125, 0.375, 0.2046], ["Si", 0.375, 0.125, 0.2046], ["Si", 0.125, 0.875, 0.2046], ["Si", 0.375, 0.625, 0.2046], ["Si", 0.625, 0.375, 0.2046], ["Si", 0.875, 0.125, 0.2046], ["Si", 0.625, 0.875, 0.2046], ["Si", 0.875, 0.625, 0.2046], ["Si", 0.0, 0.25, 0.1636], ["Si", 0.25, 0.0, 0.1636], ["Si", 0.0, 0.75, 0.1636], ["Si", 0.25, 0.5, 0.1636], ["Si", 0.5, 0.25, 0.1636], ["Si", 0.75, 0.0, 0.1636], ["Si", 0.5, 0.75, 0.1636], ["Si", 0.75, 0.5, 0.1636], ["Si", 0.125, 0.125, 0.1227], ["Si", 0.375, 0.375, 0.1227], ["Si", 0.125, 0.625, 0.1227], ["Si", 0.375, 0.875, 0.1227], ["Si", 0.625, 0.125, 0.1227], ["Si", 0.875, 0.375, 0.1227], ["Si", 0.625, 0.625, 0.1227], ["Si", 0.875, 0.875, 0.1227], ["Si", 0.9936, 0.0042, 0.0823], ["Si", 0.2504, 0.2526, 0.0808], ["Si", 0.0039, 0.4935, 0.0807], ["Si", 0.2514, 0.7507, 0.0818], ["Si", 0.5038, 0.9947, 0.082], ["Si", 0.7483, 0.2553, 0.0812], ["Si", 0.4962, 0.5011, 0.0808], ["Si", 0.753, 0.7511, 0.0825], ["Si", 0.1307, 0.3752, 0.0358], ["Si", 0.3769, 0.1204, 0.0433], ["Si", 0.1131, 0.8703, 0.0444], ["Si", 0.3826, 0.6354, 0.0388], ["Si", 0.6136, 0.3696, 0.0395], ["Si", 0.8801, 0.1384, 0.04], ["Si", 0.6354, 0.8769, 0.0401], ["Si", 0.8773, 0.6238, 0.0431], ["Si", 0.0347, 0.2182, 0.9935], ["Si", 0.2328, 0.0035, 0.008], ["Si", 0.0124, 0.7316, 0.9997], ["Si", 0.2339, 0.5352, 0.9996], ["Si", 0.5092, 0.2192, 0.9973], ["Si", 0.7365, 0.0327, 0.0016], ["Si", 0.5397, 0.7308, 0.9973], ["Si", 0.7336, 0.5136, 0.0056], ["O", 0.7451, 0.834, 0.898], ["O", 0.0679, 0.4296, 0.8317], ["O", 0.6378, 0.6176, 0.9888], ["O", 0.0212, 0.7231, 0.8475], ["O", 0.1229, 0.6329, 0.9911], ["Ga", 0.8057, 0.0977, 0.7145], ["O", 0.8178, 0.3327, 0.5762], ["O", 0.6255, 0.6536, 0.6878], ["O", 0.9661, 0.7698, 0.7599], ["O", 0.7562, 0.4509, 0.6587], ["O", 0.066, 0.6372, 0.5244], ["Ga", 0.2042, 0.3273, 0.4983], ["O", 0.1333, 0.9472, 0.8202], ["Ga", 0.3215, 0.676, 0.7649], ["O", 0.7585, 0.6816, 0.8129], ["O", 0.3555, 0.0498, 0.5997], ["Ga", 0.2307, 0.1513, 0.7218], ["O", 0.9828, 0.8183, 0.6136], ["O", 0.5839, 0.3042, 0.6213], ["Ga", 0.3339, 0.9514, 0.9215], ["O", 0.0183, 0.9677, 0.9032], ["O", 0.2916, 0.48, 0.5003], ["O", 0.2366, 0.721, 0.4578], ["Ga", 0.9964, 0.0483, 0.8071], ["Ga", 0.4463, 0.3836, 0.6446], ["O", 0.2556, 0.8293, 0.8906], ["Nb", 0.9493, 0.7039, 0.5555], ["O", 0.917, 0.5848, 0.595], ["O", 0.4394, 0.2559, 0.9564], ["O", 0.3383, 0.782, 0.8108], ["O", 0.0517, 0.3691, 0.5151], ["O", 0.8126, 0.9975, 0.9624], ["O", 0.293, 0.8136, 0.5523], ["Ga", 0.2671, 0.9248, 0.7866], ["O", 0.2124, 0.2351, 0.4534], ["Ga", 0.7885, 0.5789, 0.6978], ["Nb", 0.8711, 0.4685, 0.9158], ["Ga", 0.5103, 0.0407, 0.6715], ["O", 0.0354, 0.5143, 0.913], ["O", 0.8712, 0.8693, 0.4234], ["O", 0.9547, 0.7714, 0.9572], ["Ga", 0.8638, 0.4438, 0.6166], ["Ga", 0.9249, 0.9914, 0.4989], ["O", 0.6925, 0.4962, 0.7377], ["O", 0.2835, 0.2252, 0.5377], ["O", 0.4041, 0.5364, 0.6646], ["O", 0.5209, 0.6642, 0.5171], ["O", 0.2492, 0.0846, 0.7701], ["Ga", 0.5853, 0.8583, 0.9098], ["Ga", 0.1918, 0.3094, 0.8369], ["O", 0.2381, 0.3313, 0.8906], ["Ga", 0.3731, 0.2265, 0.9078], ["O", 0.1426, 0.6424, 0.6918], ["O", 0.3371, 0.0671, 0.6872], ["Ga", 0.1682, 0.5915, 0.4825], ["Ga", 0.6705, 0.3018, 0.6734], ["O", 0.6419, 0.1297, 0.6943], ["O", 0.5373, 0.5006, 0.4539], ["O", 0.823, 0.2688, 0.7091], ["Ga", 0.4481, 0.7601, 0.5546], ["O", 0.2479, 0.8031, 0.6398], ["O", 0.951, 0.1141, 0.5389], ["O", 0.371, 0.3737, 0.4174], ["O", 0.9995, 0.4033, 0.65], ["O", 0.6435, 0.1424, 0.5443], ["Ga", 0.2892, 0.8927, 0.6886], ["O", 0.0144, 0.0244, 0.4555], ["Nb", 0.4905, 0.3608, 0.8218], ["Ga", 0.7446, 0.3583, 0.7623], ["O", 0.2524, 0.1003, 0.9062], ["Ga", 0.6607, 0.0904, 0.486], ["Ga", 0.8854, 0.7843, 0.8132], ["Ga", 0.2031, 0.4887, 0.9101], ["Ga", 0.47, 0.5017, 0.5035], ["Ga", 0.6596, 0.6403, 0.8538], ["O", 0.9442, 0.0551, 0.7517], ["O", 0.9853, 0.8797, 0.5382], ["O", 0.6028, 0.2952, 0.7855], ["Ga", 0.9803, 0.9938, 0.5796], ["O", 0.4706, 0.8762, 0.6766], ["O", 0.8836, 0.9449, 0.8274], ["O", 0.4349, 0.5631, 0.7567], ["O", 0.1027, 0.9029, 0.6904], ["O", 0.3815, 0.8761, 0.4243], ["O", 0.5348, 0.0312, 0.457], ["Ga", 0.102, 0.8624, 0.8679], ["O", 0.6234, 0.1248, 0.9888], ["O", 0.523, 0.3602, 0.6953], ["O", 0.5261, 0.7313, 0.8738], ["O", 0.5759, 0.0463, 0.6195], ["O", 0.1341, 0.03, 0.5973], ["O", 0.89, 0.7097, 0.6787], ["O", 0.8496, 0.335, 0.8815], ["Ga", 0.0826, 0.1285, 0.9084], ["Ga", 0.664, 0.7652, 0.5042], ["Ga", 0.9847, 0.354, 0.7035], ["O", 0.5081, 0.7919, 0.9551], ["O", 0.5562, 0.5059, 0.8396], ["O", 0.4608, 0.7006, 0.6075], ["Ga", 0.3164, 0.638, 0.6309], ["O", 0.2927, 0.8291, 0.74], ["O", 0.7365, 0.212, 0.4588], ["Ga", 0.0718, 0.7526, 0.658], ["O", 0.3218, 0.3436, 0.8057], ["O", 0.7988, 0.7053, 0.5314], ["O", 0.8418, 0.9495, 0.6908], ["O", 0.0544, 0.1868, 0.8443], ["Ga", 0.1187, 0.5933, 0.8305], ["O", 0.4809, 0.2625, 0.8668], ["O", 0.5309, 0.404, 0.5431], ["O", 0.2901, 0.9229, 0.9725], ["O", 0.7577, 0.961, 0.5052], ["O", 0.0648, 0.5249, 0.4463], ["O", 0.1656, 0.61, 0.7774], ["O", 0.8692, 0.2865, 0.7883], ["O", 0.687, 0.7377, 0.4517], ["O", 0.2554, 0.5863, 0.8655], ["O", 0.1365, 0.1074, 0.9904], ["Ga", 0.64, 0.3064, 0.5663], ["Nb", 0.6676, 0.9926, 0.5785], ["Ga", 0.8734, 0.8874, 0.9274], ["O", 0.7661, 0.5773, 0.8938], ["Ga", 0.144, 0.4106, 0.6212], ["O", 0.5812, 0.8711, 0.5467], ["Ga", 0.9729, 0.9032, 0.7256], ["O", 0.4828, 0.9882, 0.9022], ["O", 0.6883, 0.8263, 0.6205], ["O", 0.0113, 0.2376, 0.9444], ["O", 0.8104, 0.4462, 0.9686], ["O", 0.0895, 0.2719, 0.5913], ["Ga", 0.563, 0.7552, 0.649], ["Ga", 0.9345, 0.3205, 0.8354], ["Nb", 0.2506, 0.1807, 0.5882], ["Ga", 0.8347, 0.8422, 0.6456], ["Ga", 0.0471, 0.6289, 0.7365], ["Ga", 0.9651, 0.2783, 0.5485], ["O", 0.9367, 0.5002, 0.7285], ["O", 0.288, 0.4974, 0.9559], ["O", 0.299, 0.314, 0.6267], ["O", 0.8265, 0.006, 0.6025], ["Ga", 0.2575, 0.9094, 0.5935], ["O", 0.8798, 0.3738, 0.425], ["O", 0.1904, 0.5614, 0.6073], ["Ga", 0.5285, 0.5295, 0.7134], ["Ga", 0.3625, 0.7244, 0.8626], ["O", 0.1272, 0.2687, 0.7088]]}, "structure_after_r2scan": {"lattice_angstrom": [[10.88, 0.0, 0.0], [0.0, 10.88, 0.0], [0.0, 0.0, 33.241]], "sites_fractional": [["Si", 0.9787, 0.9757, 0.4086], ["Si", 0.2674, 0.2743, 0.4077], ["Si", 0.9877, 0.4769, 0.4081], ["Si", 0.282, 0.7733, 0.4127], ["Si", 0.4841, 0.9871, 0.4117], ["Si", 0.7817, 0.2706, 0.4135], ["Si", 0.4861, 0.4745, 0.4079], ["Si", 0.7625, 0.7751, 0.4094], ["Si", 0.1243, 0.3736, 0.3653], ["Si", 0.3745, 0.1247, 0.3696], ["Si", 0.1302, 0.8711, 0.3709], ["Si", 0.3804, 0.6272, 0.3698], ["Si", 0.633, 0.3687, 0.3698], ["Si", 0.8772, 0.1257, 0.3693], ["Si", 0.6243, 0.8823, 0.368], ["Si", 0.8723, 0.6242, 0.3708], ["Si", 0.9998, 0.2472, 0.3267], ["Si", 0.2489, 0.9999, 0.3286], ["Si", 0.0007, 0.7481, 0.3293], ["Si", 0.2521, 0.5044, 0.3279], ["Si", 0.5023, 0.2482, 0.3286], ["Si", 0.7506, 0.0041, 0.3276], ["Si", 0.5022, 0.7515, 0.3279], ["Si", 0.7501, 0.5003, 0.3284], ["Si", 0.125, 0.125, 0.2864], ["Si", 0.375, 0.375, 0.2864], ["Si", 0.125, 0.625, 0.2864], ["Si", 0.375, 0.875, 0.2864], ["Si", 0.625, 0.125, 0.2864], ["Si", 0.875, 0.375, 0.2864], ["Si", 0.625, 0.625, 0.2864], ["Si", 0.875, 0.875, 0.2864], ["Si", 0.0, 0.0, 0.2455], ["Si", 0.25, 0.25, 0.2455], ["Si", 0.0, 0.5, 0.2455], ["Si", 0.25, 0.75, 0.2455], ["Si", 0.5, 0.0, 0.2455], ["Si", 0.75, 0.25, 0.2455], ["Si", 0.5, 0.5, 0.2455], ["Si", 0.75, 0.75, 0.2455], ["Si", 0.125, 0.375, 0.2046], ["Si", 0.375, 0.125, 0.2046], ["Si", 0.125, 0.875, 0.2046], ["Si", 0.375, 0.625, 0.2046], ["Si", 0.625, 0.375, 0.2046], ["Si", 0.875, 0.125, 0.2046], ["Si", 0.625, 0.875, 0.2046], ["Si", 0.875, 0.625, 0.2046], ["Si", 0.0, 0.25, 0.1636], ["Si", 0.25, 0.0, 0.1636], ["Si", 0.0, 0.75, 0.1636], ["Si", 0.25, 0.5, 0.1636], ["Si", 0.5, 0.25, 0.1636], ["Si", 0.75, 0.0, 0.1636], ["Si", 0.5, 0.75, 0.1636], ["Si", 0.75, 0.5, 0.1636], ["Si", 0.125, 0.125, 0.1227], ["Si", 0.375, 0.375, 0.1227], ["Si", 0.125, 0.625, 0.1227], ["Si", 0.375, 0.875, 0.1227], ["Si", 0.625, 0.125, 0.1227], ["Si", 0.875, 0.375, 0.1227], ["Si", 0.625, 0.625, 0.1227], ["Si", 0.875, 0.875, 0.1227], ["Si", 0.9934, 0.0035, 0.0825], ["Si", 0.2505, 0.2514, 0.081], ["Si", 0.0025, 0.4944, 0.0809], ["Si", 0.2515, 0.7498, 0.0815], ["Si", 0.502, 0.9952, 0.0814], ["Si", 0.7461, 0.2562, 0.0814], ["Si", 0.4956, 0.5013, 0.0805], ["Si", 0.752, 0.7515, 0.082], ["Si", 0.1313, 0.376, 0.0365], ["Si", 0.3723, 0.1192, 0.0419], ["Si", 0.1099, 0.867, 0.0441], ["Si", 0.3804, 0.6334, 0.0375], ["Si", 0.6117, 0.3692, 0.0387], ["Si", 0.8732, 0.1344, 0.0408], ["Si", 0.6328, 0.8762, 0.0391], ["Si", 0.8733, 0.6203, 0.0423], ["Si", 0.0243, 0.2241, 0.9981], ["Si", 0.2277, 0.9992, 0.0074], ["Si", 0.0087, 0.7277, 0.9999], ["Si", 0.2311, 0.5338, 0.9982], ["Si", 0.5056, 0.22, 0.9971], ["Si", 0.7311, 0.0327, 0.0002], ["Si", 0.5373, 0.7298, 0.9969], ["Si", 0.7297, 0.5124, 0.0038], ["O", 0.741, 0.8289, 0.8973], ["O", 0.0625, 0.4427, 0.8281], ["O", 0.6356, 0.6176, 0.9864], ["O", 0.0234, 0.7326, 0.8434], ["O", 0.1201, 0.6318, 0.9892], ["Ga", 0.7997, 0.1061, 0.7118], ["O", 0.8218, 0.3418, 0.5718], ["O", 0.624, 0.6637, 0.6811], ["O", 0.9582, 0.7732, 0.7556], ["O", 0.7573, 0.463, 0.6536], ["O", 0.0619, 0.6491, 0.5195], ["Ga", 0.2108, 0.3347, 0.4958], ["O", 0.1379, 0.9599, 0.816], ["Ga", 0.3183, 0.6896, 0.7607], ["O", 0.7574, 0.6864, 0.8121], ["O", 0.3534, 0.0494, 0.592], ["Ga", 0.2365, 0.166, 0.7217], ["O", 0.9796, 0.8248, 0.6088], ["O", 0.5886, 0.313, 0.6171], ["Ga", 0.3328, 0.956, 0.9196], ["O", 0.0153, 0.9677, 0.905], ["O", 0.2964, 0.488, 0.4974], ["O", 0.2419, 0.7262, 0.4562], ["Ga", 0.9978, 0.0556, 0.8025], ["Ga", 0.4495, 0.3898, 0.6406], ["O", 0.2514, 0.8434, 0.8856], ["Nb", 0.9496, 0.7124, 0.553], ["O", 0.9247, 0.5861, 0.5902], ["O", 0.434, 0.2614, 0.9566], ["O", 0.3417, 0.7913, 0.807], ["O", 0.0562, 0.3755, 0.5105], ["O", 0.8061, 0.0011, 0.96], ["O", 0.2868, 0.8154, 0.5478], ["Ga", 0.2744, 0.9378, 0.7838], ["O", 0.2179, 0.2387, 0.4516], ["Ga", 0.7877, 0.5886, 0.6925], ["Nb", 0.8682, 0.4609, 0.9134], ["Ga", 0.5036, 0.051, 0.6711], ["O", 0.0285, 0.5176, 0.9106], ["O", 0.8737, 0.8722, 0.4202], ["O", 0.9479, 0.7699, 0.958], ["Ga", 0.8698, 0.4486, 0.6137], ["Ga", 0.9225, 0.9971, 0.4951], ["O", 0.6858, 0.5154, 0.7332], ["O", 0.2884, 0.2332, 0.5351], ["O", 0.4021, 0.5434, 0.6591], ["O", 0.5228, 0.6758, 0.5136], ["O", 0.2827, 0.0977, 0.768], ["Ga", 0.5815, 0.8564, 0.9099], ["Ga", 0.1818, 0.3163, 0.8334], ["O", 0.2294, 0.3398, 0.8872], ["Ga", 0.3586, 0.24, 0.909], ["O", 0.1393, 0.6497, 0.6876], ["O", 0.3281, 0.0772, 0.6826], ["Ga", 0.1702, 0.5979, 0.4806], ["Ga", 0.6762, 0.3094, 0.6695], ["O", 0.635, 0.1388, 0.6927], ["O", 0.5415, 0.5056, 0.4513], ["O", 0.8339, 0.2645, 0.6946], ["Ga", 0.4446, 0.7707, 0.5501], ["O", 0.2412, 0.8095, 0.6356], ["O", 0.9441, 0.1228, 0.5343], ["O", 0.3737, 0.3776, 0.4145], ["O", 0.006, 0.4068, 0.6462], ["O", 0.6455, 0.1496, 0.5412], ["Ga", 0.28, 0.9036, 0.6846], ["O", 0.0158, 0.0297, 0.4525], ["Nb", 0.4783, 0.3679, 0.8234], ["Ga", 0.7149, 0.3954, 0.7673], ["O", 0.2462, 0.1068, 0.9087], ["Ga", 0.6595, 0.0971, 0.4839], ["Ga", 0.8856, 0.788, 0.8102], ["Ga", 0.1959, 0.4967, 0.9078], ["Ga", 0.4747, 0.5128, 0.5008], ["Ga", 0.6589, 0.6466, 0.8536], ["O", 0.9385, 0.0594, 0.749], ["O", 0.9836, 0.8889, 0.5345], ["O", 0.5836, 0.3064, 0.7842], ["Ga", 0.9762, 0.0048, 0.5754], ["O", 0.4631, 0.8852, 0.6723], ["O", 0.8972, 0.9464, 0.8272], ["O", 0.4301, 0.5786, 0.7499], ["O", 0.0953, 0.9083, 0.6862], ["O", 0.3843, 0.8798, 0.4216], ["O", 0.5335, 0.0411, 0.4542], ["Ga", 0.0946, 0.8786, 0.8637], ["O", 0.6178, 0.1244, 0.9868], ["O", 0.529, 0.3737, 0.6904], ["O", 0.5216, 0.7344, 0.8722], ["O", 0.5695, 0.0578, 0.6178], ["O", 0.1313, 0.0369, 0.5924], ["O", 0.886, 0.7202, 0.6725], ["O", 0.8559, 0.3315, 0.877], ["Ga", 0.0862, 0.1062, 0.9289], ["Ga", 0.6677, 0.7813, 0.5019], ["Ga", 0.9818, 0.358, 0.7], ["O", 0.5021, 0.7918, 0.9546], ["O", 0.5549, 0.5124, 0.8369], ["O", 0.4564, 0.7127, 0.6032], ["Ga", 0.3132, 0.6468, 0.6266], ["O", 0.2868, 0.8421, 0.7362], ["O", 0.7416, 0.2148, 0.4569], ["Ga", 0.0641, 0.7598, 0.6548], ["O", 0.3146, 0.3633, 0.8047], ["O", 0.796, 0.717, 0.5313], ["O", 0.8379, 0.9575, 0.6869], ["O", 0.0491, 0.2045, 0.826], ["Ga", 0.1193, 0.6019, 0.8274], ["O", 0.4686, 0.2668, 0.8675], ["O", 0.538, 0.4118, 0.5388], ["O", 0.276, 0.9247, 0.969], ["O", 0.755, 0.9626, 0.4998], ["O", 0.0722, 0.5301, 0.4428], ["O", 0.164, 0.6204, 0.7739], ["O", 0.8513, 0.3219, 0.7817], ["O", 0.6917, 0.7401, 0.4502], ["O", 0.2525, 0.5954, 0.8635], ["O", 0.1219, 0.1012, 0.9875], ["Ga", 0.6458, 0.3151, 0.563], ["Nb", 0.6606, 0.0024, 0.5774], ["Ga", 0.8677, 0.8835, 0.9278], ["O", 0.7642, 0.5693, 0.8906], ["Ga", 0.1478, 0.4159, 0.6168], ["O", 0.575, 0.8863, 0.5435], ["Ga", 0.9662, 0.9097, 0.7221], ["O", 0.4822, 0.9869, 0.9005], ["O", 0.6841, 0.838, 0.6157], ["O", 0.0016, 0.2433, 0.9487], ["O", 0.8034, 0.4432, 0.9662], ["O", 0.0918, 0.2766, 0.5863], ["Ga", 0.558, 0.7682, 0.6445], ["Ga", 0.9298, 0.3316, 0.8283], ["Nb", 0.2525, 0.1852, 0.585], ["Ga", 0.8311, 0.857, 0.6412], ["Ga", 0.046, 0.634, 0.7331], ["Ga", 0.9675, 0.2861, 0.544], ["O", 0.9336, 0.5109, 0.7215], ["O", 0.2819, 0.497, 0.9535], ["O", 0.3017, 0.3177, 0.6234], ["O", 0.8239, 0.0152, 0.5995], ["Ga", 0.2499, 0.9122, 0.5888], ["O", 0.8843, 0.3766, 0.4232], ["O", 0.1969, 0.5634, 0.6003], ["Ga", 0.5239, 0.544, 0.7072], ["Ga", 0.3583, 0.7351, 0.8595], ["O", 0.1251, 0.2796, 0.712]]}, "definitions": "The barrier for holes is the channel's valence edge less the insulator's, and that for electrons is the insulator's conduction edge less the channel's. By our own rule, the glass's valence edge passes over one filled level for every 20 anions, which in oxides usually puts it 0.2 to 0.7 eV under the highest, and with nitrogen can put it further. Its conduction edge passes over up to as many empty levels that are spread over fewer than ten atoms.", "notes_on_the_results": {"why_null": "Most of this design's stacks have no gap, so charge can cross their interfaces and pin the line-up. The mean barriers are left null, as are those of each stack with no gap."}, "run_times": ["r²SCAN and HSE06 on the channel's crystal in our DFT code (8 atoms): 26 s on 16 vCPUs (Intel Xeon).", "melt, quench and vibrations of the glass with PET-MAD, 6 runs (120 atoms): 2,551 to 3,313 s each on 4 vCPUs (AMD EPYC).", "r²SCAN relaxation of the glass in our DFT code, 6 runs (120 atoms): 232 to 789 s each on 16 vCPUs (AMD EPYC, Intel Xeon).", "levels of the glass in our DFT code, once with HSE06 and twice with dielectric-dependent PBE0, 6 runs (120 atoms): 422 to 808 s each on 16 vCPUs (AMD EPYC, Intel Xeon).", "melt and quench of the insulator on the channel with PET-MAD, 10 runs (234 atoms): 780 to 1,515 s each on 16 vCPUs (AMD EPYC, Intel Xeon).", "r²SCAN relaxation of the stack in our DFT code, 10 runs (234 atoms): 126 to 270 s each on 16 vCPUs (AMD EPYC, Intel Xeon)."]}